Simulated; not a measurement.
{"formula": "GdCrB4", "space_group": "Pbam", "property": "relaxed structure and formation energy", "method": {"name": "r²SCAN", "program": "dft", "known_error": "On magnetic metals in our tests, it missed measured formation enthalpies by 0.08 eV per atom and volumes by 2% on average. Its competing phases and elements may have used one too. Put on one zero, their energies agreed within 0.13 meV per atom in nine of ten, but about one magnetic run in fifty ended in another state."}, "notes": ["A learned potential took the relaxation's first steps, and DFT finished it. No distortion of lower symmetry was looked for, except any that an order of spins or orbitals brings, so the crystal may be unstable against one.", "The hull is built from a list of measured and predicted phases of these elements, in the same method. Most of those were relaxed by a learned potential and then loosely by DFT, which in a few left the potential's cell as it was.", "In our tests the cohesive energies of 22 transition metals missed by 0.4 eV per atom on average, and a compound carries its elements' errors in proportion.", "A label such as B1 counts that element's sites, in the structure's order.", "Our list of phases has no other structure of this formula, so none was compared.", "r²SCAN puts the magnetic metals Cr, Fe and Co too low in energy beside many of their compounds, so one that has been made can seem unstable, most of all where that element is among its competing phases. In our tests, the formation energies of CoSb, Co₂P, Zr₂Co, HfCo₂, FeGe, FeSi and Cr₃Si lay about 0.1 to 0.2 eV per atom above measured ones, but those of Pt's alloys with Cr or Fe (CrPt₃, FePt, FePt₃ and Fe₃Pt) lay about as far below.", "r²SCAN can give a metal moments that are too large, or that the real one lacks, and can choose the wrong order."], "caution": "Some of these results are doubtful; see the notes after them.", "values": {"formation_energy_eV_per_atom": -0.653, "energy_above_hull_meV_per_atom": 0, "cohesive_energy_eV_per_atom": 6.03, "band_gap_eV": 0.0, "states_at_fermi_level_per_eV_per_atom": 0.05, "unenhanced_sommerfeld_coefficient_mJ_per_K2_per_mol_of_atoms": 0.12, "density_g_per_cm3": 6.98, "volume_Å3_per_atom": 10.01, "magnetic_order": "antiferromagnetic", "kind_of_order_is_decided_in_this_method": false, "net_moment_μB_per_formula_unit": 0.0, "dimensions_of_bonding": 3, "is_polar": false, "nearest_neighbours_Å": {"B–B": 1.72, "Cr–B": 2.29, "Gd–B": 2.64}, "neighbours": {"Gd": "14 B at 2.64 to 2.76 Å, 4 Cr at 3.07 to 3.10 Å and 5 Gd (2 at 3.48, 2 at 3.75 and 1 at 3.79 Å)", "Cr": "10 B at 2.29 to 2.32 Å, 1 Cr at 2.43 Å and 4 Gd at 3.07 to 3.10 Å", "B1": "3 B (1 at 1.74, 1 at 1.83 and 1 at 1.85 Å), 2 Cr at 2.32 Å and 4 Gd (2 at 2.67 and 2 at 2.76 Å)", "B2": "3 B (1 at 1.72 and 2 at 1.74 Å), 4 Cr at 2.29 Å and 2 Gd at 2.64 Å", "B3": "3 B (1 at 1.74 and 2 at 1.82 Å), 2 Cr at 2.31 Å and 4 Gd (2 at 2.72 and 2 at 2.74 Å)", "B4": "3 B (1 at 1.82, 1 at 1.83 and 1 at 1.85 Å), 2 Cr at 2.30 Å and 4 Gd (2 at 2.71 and 2 at 2.74 Å)"}, "lowest_mixture_of_other_formulas": [{"formula": "Gd2B5", "space_group": "P2_1/c", "share_of_atoms": 0.389, "formation_energy_eV_per_atom": -0.624, "structure_is_from": "the Materials Project"}, {"formula": "CrB", "space_group": "I4_1/amd", "share_of_atoms": 0.333, "formation_energy_eV_per_atom": -0.424, "structure_is_from": "the Materials Project"}, {"formula": "GdB4", "space_group": "P4/mbm", "share_of_atoms": 0.278, "formation_energy_eV_per_atom": -0.646, "structure_is_from": "the Materials Project"}], "energy_above_that_mixture_meV_per_atom": -90}, "structure": {"cell": {"a": 5.974, "b": 11.537, "c": 3.484}, "sites": [["Gd", "4g", 0.1237, 0.1514, 0], ["Cr", "4g", 0.126, 0.4174, 0], ["B", "4h", 0.025, 0.6905, 0.5], ["B", "4h", 0.1125, 0.5463, 0.5], ["B", "4h", 0.1388, 0.9677, 0.5], ["B", "4h", 0.219, 0.8158, 0.5]], "relaxed_in": "r²SCAN", "before_relaxation": {"source": "a calculated one from the Materials Project", "space_group": "Pbam", "cell": {"a": 5.962, "b": 11.528, "c": 3.46}, "sites": [["Gd", "4g", 0.1247, 0.151, 0], ["Cr", "4g", 0.1235, 0.4192, 0], ["B", "4h", 0.0244, 0.6903, 0.5], ["B", "4h", 0.1132, 0.5466, 0.5], ["B", "4h", 0.1392, 0.9676, 0.5], ["B", "4h", 0.2199, 0.8167, 0.5]]}}, "notes_on_the_results": {"notes": ["The states at the Fermi level are averaged over about 0.1 eV. Its bands overlap so little that this average may be what gives it most of them, so they and the Sommerfeld coefficient are only rough.", "The formation energy is relative to ferromagnetic hcp Gd, antiferromagnetic bcc Cr and α-rhombohedral B.", "The relaxed crystal is itself among the listed phases, one from the Materials Project, and the Materials Project or the COD lists a sample in its space group.", "The magnetic order is undecided, since the lowest states are too close to rank with confidence.", "It has no gap, as the valence and conduction bands overlap, by at least 0.14 eV."]}, "run_times": {"relaxation_and_ground_state": ["The learned potential PET-OMat, first guess at the structure, which DFT may not use (24 atoms): 9 s on 4 vCPUs (AMD EPYC).", "r²SCAN single point, 2 runs (24 atoms, 48 k-points, spin-polarised): 24 to 25 s each on 4 vCPUs (AMD EPYC).", "r²SCAN single point, 73 runs (spin-polarised): from 15 s (24 atoms, 216 k-points, light settings) to 84 s (24 atoms, 360 k-points) on 16 vCPUs (AMD EPYC), summing to 36 min.", "r²SCAN relaxation, 13 runs (24 atoms, spin-polarised): from 25 s (180 k-points, 6 steps) to 80 s (360 k-points, 4 steps) on 16 vCPUs (AMD EPYC), summing to 10 min.", "r²SCAN single point, 2 runs (48 atoms, 108 k-points, spin-polarised, light settings): 49 to 69 s each on 16 vCPUs (AMD EPYC).", "r²SCAN relaxation, 2 runs (24 atoms, spin-polarised, 7 steps): 3.2 min (160 k-points) and 4.9 min (162 k-points) on 16 vCPUs (AMD EPYC).", "r²SCAN single point with band energies, 3 runs (24 atoms, 360 k-points, spin-polarised): from 46 s (bands at 10 k-points) to 92 s (bands at 179 k-points) on 16 vCPUs (AMD EPYC), summing to 3.3 min.", "Together these used 16 vCPU-hours."]}}